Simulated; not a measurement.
{"formula": "Ca5Al2As6", "space_group": "Pbam", "property": "spin–orbit splittings at the band edges", "method": {"name": "r²SCAN with spin–orbit coupling", "program": "dft", "known_error": "In our tests on 11 semiconductors with no atom heavier than tellurium, r²SCAN's split-off energies were typically 5% under the measured ones (in Carrier and Wei, arXiv:cond-mat/0403409), while its gaps are usually too narrow, and its spin splittings have had only one test against measurement (Sakano et al., arXiv:1205.3005)."}, "notes": ["The bands, and so the gap, were made self-consistent with spin–orbit coupling, with no atom moved.", "The crystal has an inversion, which with time reversal keeps every level twofold, so no band's spins are split.", "Coordinates of k are in the reciprocal axes of the conventional cell."], "values": {"r²SCAN_gap_without_the_coupling_eV": 0.63, "r²SCAN_gap_with_the_coupling_eV": 0.62, "valence_top_at": "near k = (0, 0.46, 0)", "conduction_bottom_at": "near k = (0, 0.46, 0)", "valence_spin_splitting_meV": 0, "valence_spin_splitting_coefficient_α_eV_Å": 0, "conduction_spin_splitting_meV": 0, "conduction_spin_splitting_coefficient_α_eV_Å": 0}, "structure": {"cell": {"a": 11.37, "b": 13.168, "c": 4.154}, "sites": [["Ca", "2a", 0, 0, 0], ["Ca", "4g", 0.0903, 0.2512, 0], ["Ca", "4g", 0.1763, 0.511, 0], ["Al", "4h", 0.1703, 0.7119, 0.5], ["As", "4g", 0.16, 0.8167, 0], ["As", "4h", 0.0178, 0.4062, 0.5], ["As", "4h", 0.1583, 0.0987, 0.5]], "relaxed_in": "r²SCAN", "starting_structure": "a guess, made by putting other elements into another crystal's structure, and relaxing or resizing it with learned potentials"}, "ground_state": {"method": "r²SCAN", "program": "dft", "energy_above_hull_meV_per_atom": 2, "magnetic_order": "none"}, "notes_on_the_results": {"notes": ["Without the coupling, neither edge is a threefold level that lies clear of the other bands, so no split-off energy is given.", "The remaining notes are on the crystal's structure and ground state.", "At its size, the gap in r²SCAN is typically 20 to 40% too narrow, by our tests, and can be under half the real one."]}, "run_times": {"this_property": ["r²SCAN+SOC single point with band energies (26 atoms, 24 k-points, with a search for the band edges over many further k-points): 52 s on 16 vCPUs (Intel Xeon)."]}}